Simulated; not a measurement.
{"title": "W dissolved in TiB₂", "series": ["Guests in TiB₂, between the sites", "Guests in TiB₂, on the Ti site", "W in conducting borides, oxides and phosphides, between the sites", "W in conducting borides, oxides and phosphides, on a metal's site"], "method": "Plane-wave PAW DFT in our DFT code, in a neutral periodic cell of the ideal crystal, of fixed size, at 0 K, with no zero-point energy or spin–orbit coupling. The learned potentials PET-MAD-S 1.6 and PET-OMat-S 1.0 proposed starting structures, and give none of the values. r²SCAN relaxed them with quicker settings: a 2×2×2 k-mesh, a smearing of 0.2 eV, coarser grids, larger cores for a host's late metals, and plane waves that fade out around 390 eV. r²SCAN's energies are single points at those structures, on a 6×6×5 mesh (interpolated from a coarser one) with that cutoff at 390 eV and a search for lower electronic and magnetic states, and are extrapolated from a smearing of 0.1 eV to none. PBEsol, RPBE and optB86b-vdW gave single points on the coarse mesh, with spin only where r²SCAN has moments and with those structures stretched to each one's own lattice, and take r²SCAN's correction for the mesh.", "definitions": "A solution energy is that of putting one guest atom in the crystal, and is positive where that costs energy. The guest comes from body-centred cubic W. A removed host atom goes to a reservoir at either of two limits. Each is where the host meets that pure element (hexagonal close-packed Ti; α-rhombohedral B) or, if that comes first, where the other element's vacancies cost nothing. Each method has its own limits, which are named as in r²SCAN. These are outer bounds, which ignore antisites, the host's other compounds and any that the guest would form. A relaxation volume is by how much the defect would swell the crystal at a fixed shape (which the bulk modulus also assumes), from the cell's pressure. The strain energy is roughly what that swelling would take off the solution energy, and hasn't been taken off. A route's highest saddle includes the making of any vacancy, and so is its activation energy in equilibrium, along its easiest direction. Routes and sites that aren't listed aren't compared, and may be lower.", "known_errors": "These solution energies haven't been checked against measurements. Interstitials' barriers in compounds haven't been checked against measurements. In compounds, activation energies were on average 51% off the measured ones, and 9 of 10 were too high. That misses our mark for the values. In tests, a final mesh 1.6 times as dense moved 9 solution energies by 0.03 eV on average (0.9% of their size, and 0.06 eV at most). Cells of twice the size moved 15 solution energies by 0.05 eV on average (1.4% of their size, and 0.19 eV at most). VASP in our DFT code's place moved 9 solution energies by 0.01 eV on average (0.3% of their size, and 0.03 eV at most).", "doubts": ["Some of these results are doubtful; see the notes after them."], "host": {"name": "TiB₂", "structure": "AlB₂ type", "space_group": "P6/mmm (191)", "r²SCAN lattice constants, Å": [3.025, 3.025, 3.222], "r²SCAN bulk modulus, GPa": 263, "supercell": "192 sites, at least 12.1 Å from their images", "formation energy, eV per atom": {"r²SCAN": -1.12, "PBEsol": -1.13, "RPBE": -1.04, "optB86b-vdW": -1.1}, "r²SCAN mean Bader charges, e": {"Ti": 1.54, "B": -0.77}, "r²SCAN chemical potentials, in eV from the pure elements'": {"Ti-rich": {"Ti": 0.0, "B": -1.68}, "B-rich": {"Ti": -3.36, "B": 0.0}}}, "sites": {"on the Ti site": {"solution energy, eV": {"against pure Ti": {"r²SCAN": 2.27, "PBEsol": 2.01, "RPBE": 2.01, "optB86b-vdW": 2.11}, "Ti-rich": {"r²SCAN": 2.27, "PBEsol": 2.01, "RPBE": 2.01, "optB86b-vdW": 2.11}, "B-rich": {"r²SCAN": -1.1, "PBEsol": -1.38, "RPBE": -1.1, "optB86b-vdW": -1.18}}, "agreement": "r²SCAN, PBEsol, RPBE and optB86b-vdW put its value against pure Ti from 2.01 to 2.27 eV, a spread of 11% of r²SCAN's value.", "in r²SCAN": {"guest's nearest atoms' distances, Å": {"B": [2.39, 2.39, 2.39, 2.39, 2.39, 2.39, 2.39, 2.39, 2.39, 2.39, 2.39, 2.39], "Ti": [3.02, 3.02, 3.02, 3.02, 3.02, 3.02]}, "guest's Bader charge, e": 1.12, "guest's Bader volume, Å³": 12.5, "guest's moment, μB": 0.0, "relaxation volume, Å³": -0.2, "those distances in the perfect crystal, Å": {"B": [2.38, 2.38, 2.38, 2.38, 2.38, 2.38, 2.38, 2.38, 2.38, 2.38, 2.38, 2.38], "Ti": [3.02, 3.02, 3.02, 3.02, 3.02, 3.02]}, "guest's distance from the site, Å": 0.0, "largest move of a host atom, Å": 0.01, "strain energy of the fixed cell, eV": 0.0, "atoms around the guest (x y z from it, Å)": "B 0.00 -1.75 1.62; B -1.52 -0.88 1.62; B 0.00 1.75 1.62; B 1.52 0.88 1.62; B 1.52 -0.88 1.62; B 0.00 -1.75 -1.62; B 1.52 -0.88 -1.62; B -1.52 0.88 1.62; B 1.52 0.88 -1.62; B -1.52 -0.88 -1.62; B -1.52 0.88 -1.62; B 0.00 1.75 -1.62; Ti 1.51 -2.62 0.00; Ti -1.51 -2.62 0.00; Ti 3.02 0.00 0.00; Ti -3.02 0.00 0.00; Ti -1.51 2.62 0.00; Ti 1.51 2.62 0.00; Ti 0.00 0.00 3.22; Ti 0.00 0.00 -3.22"}}, "added, as an interstitial": {"solution energy, eV": {"r²SCAN": 13.26, "PBEsol": 12.76, "RPBE": 12.75, "optB86b-vdW": 12.66}, "agreement": "r²SCAN, PBEsol, RPBE and optB86b-vdW put it from 12.66 to 13.26 eV, a spread of 5% of r²SCAN's value.", "in r²SCAN": {"form": "The guest is on a site of Ti, 0.15 Å from its centre. Empty or shared site: Ti (3.2 Å from the guest). An atom of Ti (2.5 Å from the guest) lies off the sites, 1.79 Å from an atom of Ti. An atom of Ti (4.0 Å from the guest) lies off the sites, 1.79 Å from an atom of Ti.", "guest's nearest atoms' distances, Å": {"B": [2.32, 2.33, 2.33, 2.34, 2.4, 2.41, 2.43, 2.45, 2.51, 2.53, 2.55, 2.63], "Ti": [2.48, 2.88, 2.95, 2.96]}, "guest's Bader charge, e": 0.96, "guest's Bader volume, Å³": 12.8, "guest's moment, μB": 0.0, "relaxation volume, Å³": 20.7, "atoms around the guest (x y z from it, Å)": "B 1.37 -0.88 -1.65; B 1.39 -0.88 1.65; B 1.39 0.88 -1.65; B 1.40 0.88 1.66; B -0.15 -1.75 -1.63; B -0.13 -1.75 1.65; B -0.11 1.77 -1.66; B -0.09 1.78 1.68; Ti -2.44 0.43 0.14; B -1.67 -0.87 -1.66; B -1.60 -0.87 1.75; B -1.60 0.91 -1.77; B -1.56 0.93 1.89; Ti 2.88 0.00 0.00; Ti 1.37 2.62 0.00; Ti 1.36 -2.62 0.00; Ti -1.69 -2.57 0.00; Ti -1.59 2.72 0.00; Ti -0.13 0.00 -3.25; Ti -0.10 0.00 3.28", "strain energy of the fixed cell, eV": 0.22}}}, "compared": {"Ti-rich": {"lowest of these sites": {"r²SCAN": "Ti site", "PBEsol": "Ti site", "RPBE": "Ti site", "optB86b-vdW": "Ti site"}, "each route's highest saddle over the guest on its lowest site, eV": {"as an interstitial": {"r²SCAN": 12.67, "PBEsol": 12.77, "RPBE": 12.28, "optB86b-vdW": 12.32}, "by Ti vacancies": {"r²SCAN": 12.36, "PBEsol": 13.0, "RPBE": 11.82, "optB86b-vdW": 12.31}}, "lowest of these routes": {"r²SCAN": "by Ti vacancies", "PBEsol": "as an interstitial", "RPBE": "by Ti vacancies", "optB86b-vdW": "by Ti vacancies"}}, "B-rich": {"lowest of these sites": {"r²SCAN": "Ti site", "PBEsol": "Ti site", "RPBE": "Ti site", "optB86b-vdW": "Ti site"}, "each route's highest saddle over the guest on its lowest site, eV": {"as an interstitial": {"r²SCAN": 16.03, "PBEsol": 16.16, "RPBE": 15.39, "optB86b-vdW": 15.61}, "by Ti vacancies": {"r²SCAN": 9.0, "PBEsol": 9.61, "RPBE": 8.71, "optB86b-vdW": 9.02}}, "lowest of these routes": {"r²SCAN": "by Ti vacancies", "PBEsol": "by Ti vacancies", "RPBE": "by Ti vacancies", "optB86b-vdW": "by Ti vacancies"}}}, "notes_on_the_results": {"doubts": ["The route as an interstitial has doubts, which its own record lists.", "The route by Ti vacancies has doubts, which its own record lists."]}, "run_times": ["r²SCAN relaxation of the perfect supercell, in our DFT code (192 atoms): 76 s on 16 vCPUs (AMD EPYC).", "r²SCAN single points at the full cutoff, on the fine mesh with a search for lower electronic states, and on the coarse mesh, in our DFT code, 8 runs (192 to 193 atoms): 486 to 1,198 s each on 16 vCPUs (AMD EPYC, Intel Xeon).", "single points in PBEsol, RPBE, optB86b-vdW, in our DFT code, 3 runs (192 to 193 atoms): 170 to 1,692 s each on 8 vCPUs (AMD EPYC, Intel Xeon).", "relaxations of a reference crystal or molecule in each functional, in our DFT code, 8 runs (1 to 36 atoms): 4 to 49 s each on 8 vCPUs (AMD EPYC).", "a search for single sites' forms with the learned potential PET-OMat-S 1.0, which only proposes structures (192 atoms): 135 s on 4 vCPUs (AMD EPYC).", "r²SCAN relaxations of one site, in our DFT code (192 atoms): 266 s on 8 vCPUs (AMD EPYC).", "a search for forms and paths with the learned potential PET-OMat-S 1.0, which only proposes structures (193 atoms): 2,180 s on 8 vCPUs (AMD EPYC).", "a stretch of the search for the lowest path, which is many r²SCAN relaxations and elastic bands, in our DFT code, 10 runs (193 atoms): 808 to 4,508 s each on 16 vCPUs (AMD EPYC, Intel Xeon).", "single points in HSE06, in our DFT code (193 atoms): 2,446 s on 32 vCPUs (Intel Xeon)."]}